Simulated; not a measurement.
{"property": "core-level binding energies and their shifts (XPS)", "surface": "α-cristobalite SiO₂(101) with 4.9 single silanols per nm²", "species": "SiH2 (silylene), after a reaction on the surface. It has become H3OSi (with OH from the slab, bonded to the surface's Si). Within the slab 1 Si–O bond opened.", "structure_from": "r²SCAN+rVV10 in our DFT code relaxed it, after a search with a learned potential. That search was for the whole adsorbate and met this product on the way, so other products may lie lower, and the barrier to it wasn't calculated. In that functional it lies at -2.58 eV from the clean slab and the free adsorbate.", "series": ["Core levels of the products of the adsorption of SiHx on α-cristobalite SiO₂(101) with 4.9 single silanols per nm², changing the number of H", "Core levels of the products of the adsorption of SiH2 on hydroxylated crystalline oxides, changing the oxide", "Core levels of the products of the adsorption of SiH2 on hydroxylated SiO₂, changing its form and face", "Core levels of the products of the adsorption of SiH2 on the metals, nitrides and oxides that meet in selective deposition, changing the surface"], "slab": "The slab was cut from the bulk crystal, with two sheets of tetrahedra. Its lowest layers are held at the bulk's places, and their cut bonds are capped with H. Its top was annealed with the learned potential PET-MAD-S 1.6, and r²SCAN+rVV10 then chose among several forms. Here its cell has 64 O, 33 Si and 18 H in all, on 1.63 nm², which makes 0.61 of the added species per nm².", "definition": "A binding energy is the energy that takes one electron out of that atom's core shell, with the other electrons relaxed and the nuclei held, as in the main line of an X-ray photoelectron spectrum (XPS). It counts from the clean face's vacuum level, with the substrate's own lines held where they are on the clean face, as spectra are aligned in practice. A measured spectrum counts from the sample's Fermi level, and so lies several eV lower, so it's the distances between the lines here, the substrate's included, that compare with one. A shift is this line less the other, so that a positive one is a higher binding energy. Its initial-state part is the change in the depth of the shell's Kohn–Sham level without a hole, and its final-state part is the rest, which is negative where the hole is better screened. Satellites, multiplets and vibrations are left out.", "method": "Plane-wave PAW DFT in VASP 6.6.1, in r²SCAN, HSE06 and PBEsol, all on that one structure, with a cutoff of 450 eV, real-space projectors, Gaussian smearing of 0.05 eV, the Γ point, and the Coulomb kernel cut off across the vacuum. The PAW files are O, Si_GW and H. Each energy is the difference of two self-consistent total energies, with and without the hole (ΔSCF). The hole is spherical and has no spin, and the rest of the core is frozen. The runs have no spin. The electron leaves the slab. Our own classical correction turns the thin slab, with a hole in every cell, into a thick solid with one hole. It treats the hole as a charge in a layered dielectric (after Komsa and Pasquarello, Phys. Rev. Lett. 110, 095505, 2013), whose permittivity is the slab's own answer to a field in r²SCAN. With a hole the bands' fillings are held, with few or no empty bands, so VASP's warnings of too few bands and of their order are expected. The energy is minimised until a step gains under 3 meV, or for at most 16 steps (twice, if those still gain over 30), in PBEsol from the ground state's orbitals, and then in each other functional from the last one's. That aims at the state which grows out of the ground state, though where the hole pulls an empty level down, electrons can drift into it. Charges are Bader's, from critic2, and count the hole's own. They're only a rough guide to a shift, since a hole makes its atom's basin swell, and the border between two atoms of one element moves easily. So a species' gain of Bader electrons overstates what the hole draws from the slab, most of all where its atom is bonded to the surface. A bond here is a distance within about 0.4 Å of the sum of two covalent radii. For H that is 0.3 Å, so a line's fragment may be named without an H that bridges to the surface.", "scale": "The calculation gives only differences, so each functional is made to match one measured line of each element, which no shift depends on: Si 2p3/2 at 107.1 eV in SiH4 gas (our estimate from the 107.3 eV that Ozaki et al., 2016 give for Si 2p, which we take for the doublet's centre); O 1s at 539.9 eV in H2O gas (as given by Ozaki et al., 2016).", "known_errors": "Our lab check was on OH, water and small molecules on oxides, half of them on TiO₂. r²SCAN missed 14 measured shifts between two lines of one element in one sample by 0.30 eV on average, or 11% of their mean size (HSE06 by 0.31 eV and PBEsol by 0.29 eV), and by 1.1 at most, and had the right sign in 14 of the 14 of 0.2 eV or more. It missed 4 distances between lines of unlike elements by 0.34 eV on average, or 0.16% (HSE06 by 0.26 eV and PBEsol by 0.53 eV), and by 0.5 at most. That met our own marks. It had no case like this one, with such a species on this sort of substrate, so these values' errors may be larger. On the molecules by which we chose the PAW files, r²SCAN's shifts differed on average from those of all-electron PySCF, whose whole core relaxes, by 0.18 eV for Si (7%; 6 molecules; 0.11 eV in the final-state part alone) and 0.03 eV for O (2%; 8 molecules; 0.05 eV in the final-state part alone). In tests on a few insulators and semiconductors, a line moved by 0.03 eV on average and 0.16 at most with the holes twice as far apart, at the same coverage (21 holes, in PBEsol); by 0.03 eV on average and 0.10 at most with a thicker slab (9 holes, in PBEsol); by 0.01 eV on average and 0.08 at most with a finer k-mesh (15 holes, in PBEsol); by 0.03 eV on average and 0.13 at most with a cutoff of 600 eV and exact projectors (9 holes, in r²SCAN). Between our thin slabs of one compound, the distance of the substrate's own lines from each other varies by up to about 0.4 eV (0.7 in SrTiO₃). No shift of a surface species from a free molecule was checked against measurements, and such a one also has the error of the face's vacuum level. The lines are for this coverage, and include the field of the species in the other cells. In three PBEsol tests outside metals, a quarter of the coverage moved a line by 0.14 to 0.37 eV, or 14 to 27% of the species' change to the vacuum level. A line also depends on its structure: bonds 0.02 Å shorter moved one molecule's Hf 4f by 0.22 eV.", "substrate": {"about": "Its own lines are of a hole on one atom near the clean slab's middle, which is only 4 Å under its outermost atoms, moved by their initial-state shifts to the mean of that element's atoms there.", "binding_energy_eV": {"Si 2p3/2": {"r²SCAN": 108.64, "HSE06": 108.69, "PBEsol": 108.4}, "O 1s": {"r²SCAN": 537.97, "HSE06": 537.95, "PBEsol": 537.94}}, "electronic_permittivity_in_the_slab's_middle_in_r²SCAN": 2.2, "change_of_the_vacuum_level_from_the_clean_face's_in_r²SCAN_eV": -0.03}, "lines": [{"line": "Si 2p3/2", "atom": "Si1", "which_is": "Si in SiH2, bonded to 2 H, and to O and Si of the surface", "atoms_like_it_with_itself": 1, "bond_lengths_ang": {"H": [1.48, 1.49], "surface O": [1.66], "surface Si": [2.35]}, "height_over_the_clean_face's_outermost_heavy_atom_ang": 0.5, "binding_energy_eV": {"r²SCAN": 106.78, "HSE06": 106.85, "PBEsol": 106.73}, "shifts": [{"from": "the substrate's own line", "eV": {"r²SCAN": -1.86, "HSE06": -1.84, "PBEsol": -1.67}, "initial-state_part_in_r²SCAN_eV": -1.47, "final-state_part_in_r²SCAN_eV": -0.39}, {"from": "free SiH2's Si bonded to 2 H", "eV": {"r²SCAN": -1.5, "HSE06": -1.46, "PBEsol": -1.68}, "initial-state_part_in_r²SCAN_eV": 0.08, "final-state_part_in_r²SCAN_eV": -1.58}], "in_r²SCAN": {"bader_charge_without_and_with_the_hole_e": [2.34, 1.29], "species'_gain_of_bader_electrons_with_the_hole": 1.19, "correction_for_the_hole's_images_already_included_eV": 2.08}}, {"line": "Si 2p3/2", "atom": "Si2", "which_is": "surface Si bonded to 3 O, and to Si of the species", "atoms_like_it_with_itself": 1, "bond_lengths_ang": {"O": [1.63, 1.63, 1.63], "species Si": [2.35]}, "height_over_the_clean_face's_outermost_heavy_atom_ang": -1.7, "binding_energy_eV": {"r²SCAN": 107.79, "HSE06": 107.86, "PBEsol": 107.63}, "shifts": [{"from": "the substrate's own line", "eV": {"r²SCAN": -0.86, "HSE06": -0.83, "PBEsol": -0.77}, "initial-state_part_in_r²SCAN_eV": -0.44, "final-state_part_in_r²SCAN_eV": -0.42}], "in_r²SCAN": {"bader_charge_without_and_with_the_hole_e": [2.2, 2.17], "correction_for_the_hole's_images_already_included_eV": 1.94}}, {"line": "O 1s", "atom": "O3", "which_is": "surface O bonded to H, and to Si of the species", "atoms_like_it_with_itself": 1, "bond_lengths_ang": {"H": [0.97], "species Si": [1.66]}, "hydrogen_bonds": ["donated to O, 1.87 Å from the H", "accepted from O, 1.78 Å from the H"], "height_over_the_clean_face's_outermost_heavy_atom_ang": 0.9, "binding_energy_eV": {"r²SCAN": 538.17, "HSE06": 538.15, "PBEsol": 538.16}, "shifts": [{"from": "the substrate's own line", "eV": {"r²SCAN": 0.2, "HSE06": 0.2, "PBEsol": 0.22}, "initial-state_part_in_r²SCAN_eV": 0.01, "final-state_part_in_r²SCAN_eV": 0.19}], "in_r²SCAN": {"bader_charge_without_and_with_the_hole_e": [-1.48, -0.88], "correction_for_the_hole's_images_already_included_eV": 2.1}}], "agreement_of_the_functionals": {"shifts_whose_sign_they_agree_on": 4, "shifts_whose_sign_they_disagree_on": 0, "their_mean_span": "0.13 eV, or 12% of the shifts' mean size"}, "clean_face's_top_atoms'_binding_energies_in_r²SCAN_eV": ["O bonded to H and Si, 0.3 Å deep: 538.52", "Si bonded to 4 O, 1.4 Å deep: 108.74", "O bonded to 2 Si, 1.3 Å deep: 538.13", "Si bonded to 4 O, 1.8 Å deep: 108.64", "O bonded to 2 Si, 1.9 Å deep: 538.04", "Si bonded to 4 O, 2.3 Å deep: 108.73", "O bonded to 2 Si, 2.9 Å deep: 537.98", "Si bonded to 4 O, 2.9 Å deep: 108.63"], "structure": {"about": "In Å, with z along the outward normal. The atoms with lines are numbered, and the rest of the species and the slab's nearest atoms follow.", "cell_ang": [[12.857, 0.0, 0.0], [-2.052, 12.692, 0.0], [0.0, 0.0, 20.0]], "atoms": ["Si1 0.00 0.00 0.00", "Si2 0.04 -0.70 -2.24", "O3 1.06 1.24 0.32", "H -1.34 0.55 0.32", "H 0.26 -1.17 0.88", "H 2.00 1.03 0.16", "O 0.66 0.44 -3.24", "O -1.45 -1.13 -2.73", "O 0.93 -2.05 -2.41", "H 0.39 2.82 -0.11", "O -0.17 3.55 -0.47", "O 3.63 0.36 -0.49", "H -2.40 3.14 -0.52", "Si -2.92 -0.47 -2.85", "Si 0.83 -3.61 -2.81", "Si 1.44 1.85 -3.37", "O -2.74 1.09 -2.45", "O 2.68 1.92 -2.32", "H 3.89 -0.55 -0.33", "O -3.31 3.15 -0.85"]}, "run_times": ["the ground state of a slab in VASP, in PBEsol and then r²SCAN and then HSE06, with its answer to a field (115 atoms): 999 s on 16 vCPUs (Intel Xeon).", "a core hole of a slab in VASP, in PBEsol and then r²SCAN and then HSE06, 3 runs (115 atoms): 426 to 608 s each on 16 vCPUs (AMD EPYC, Intel Xeon)."]}